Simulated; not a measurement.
{"formula": "ZnTe", "space_group": "F-43m", "property": "point defect", "of": {"defect": "La on Zn's site"}, "method": {"name": "r²SCAN+rVV10 supercell at one k-point, searched from several starting structures in PBEsol, corrected for its size, and set against HSE06's band edges, with the energies of the states that are stable or nearly so from a larger supercell of 128 atoms", "program": "VASP 6.6.1, with our DFT code for the band edges and the permittivity, and pydefect 0.10.1 for the correction", "known_error": "Twenty donors' levels were 0.15 eV from measured ones on average, but the seven deeper than 0.1 eV were 0.4 off and the worst 1.4; formation energies were 0.5 eV off for Schottky and Frenkel pairs, nearly all in halides, and a like calculation of neutral oxygen vacancies was 0.8 eV off; those tests had no larger supercell."}, "notes": ["Charges from +1 to −3 were calculated, in a supercell of 54 atoms whose images lie 12.9 Å apart. There, at one mean-value k-point, away from Γ, VASP relaxed 20 defect structures with PBEsol, and then, with r²SCAN+rVV10, the best at each charge that the defect held. A relaxation stops, often at its first step in the second functional, once it is predicted to gain under 4 meV more in the first or 8 meV in the second, and that gain is counted. One that runs out of steps may have up to 50 meV left. The size correction (after Kumagai and Oba) uses a static permittivity of 10.3.", "Only the nearest neighbours are listed, so longer bonds may be left out.", "The remaining notes are on the crystal's structure and ground state.", "The gap in r²SCAN+rVV10 is typically 20 to 30% too narrow, by our tests.", "With spin–orbit coupling a gap in r²SCAN+rVV10 is usually too narrow, so it needn't be nearer the real one than the gap without."], "caution": "Some of these results are doubtful; see the notes after them.", "values": {"host_band_gap_eV": 2.32, "stable_charges": [1, 0], "further_charges_may_be_stable": true, "transition_levels": [{"charges": "+1/0", "above_valence_band_eV": null, "below_conduction_band_eV": null}], "formation_energy_with_fermi_level_at_valence_band_top_eV": {"+1": 1.01, "0": null}, "formation_energy_with_fermi_level_in_mid_gap_eV": 2.17, "growth_for_these_energies": {"favours_the_defect": "most", "chemical_potentials_from_elements_at_0_K_eV": {"La": -3.15, "Zn": -0.03}, "in_equilibrium_with": ["solid La₂Te₃ (structure by analogy)", "solid LaZn₁₃ from the Materials Project"]}, "unpaired_electrons": {"+1": 0, "0": 1}}, "structure": {"cell": {"a": 6.082}, "sites": [["Zn", "4a", 0, 0, 0], ["Te", "4c", 0.25, 0.25, 0.25]], "relaxed_in": "r²SCAN+rVV10", "starting_structure": "a measured one from the Crystallography Open Database"}, "ground_state": {"method": "r²SCAN+rVV10", "program": "our DFT code", "energy_above_hull_meV_per_atom": 0, "magnetic_order": "none"}, "notes_on_the_results": {"notes": ["Aligned by the mean electrostatic potential, HSE06's valence-band top lies 0.26 eV below r²SCAN+rVV10's, and its conduction-band bottom 0.22 eV above r²SCAN+rVV10's, whose gap is 1.84 eV with the supercell's settings. These values leave out spin–orbit coupling, which narrows the ground state's gap by 0.28 eV. Unless it is said below, a deep level stays put while those edges move, so its depth changes by that edge's shift.", "With r²SCAN+rVV10, VASP also relaxed the states that are stable or nearly so in a larger supercell, of 128 atoms whose images lie 17.2 Å apart, and corrected them likewise. That changed their energies by +0.09 eV at +1, +0.07 eV at 0, +0.09 eV at 0 with the electron trapped and −0.03 eV at −1. The results include those changes, while the structures, the relaxation that follows a capture and any other state's energy are the first cell's. Counting from the valence-band top, the first cell alone gave (+1/0) at 1.97 eV. Not all of that is settled.", "The charges' crossing (+1/−1) lies 2.11 eV above the valence-band top.", "At a charge of +1, it has 5 Te at 2.99 to 3.65 Å and 3 Zn at 3.39 to 3.43 Å, where Zn had 4 Te at 2.63 Å, and lies 1.6 Å off the site. At a charge of −1, it has 3 Zn at 2.94 to 3.56 Å and 4 Te at 2.99 to 3.45 Å, where Zn had 4 Te at 2.63 Å, and lies 1.2 Å off the site, and one Zn atom has moved 2.0 Å towards the defect's site. At a charge of 0 the defect has the localised electron. 40% of its orbital is on one La, with 19% on one Zn and 23% in all on three Te nearby. The La's 7 bonds to Te, of 2.99 to 3.70 Å, change by between −0.30 and +0.52 Å. The La moves 0.51 Å relative to those neighbours.", "At a charge of −3 it or the atoms near it can rearrange, but the best such structure that was found misses being stable by 0.66 eV where it comes nearest: it has 3 Zn at 2.90 to 3.48 Å and 4 Te at 2.95 to 3.39 Å, where Zn had 4 Te at 2.63 Å, and lies 1.1 Å off the site, and 2 Zn atoms have moved 1.6 to 1.7 Å towards the defect's site.", "The following capture's numbers are only for information, and aren't settled, since the energy of one of its two charges isn't. At a charge of 0 the defect can capture a hole from the valence-band top, which frees 1.96 eV. The atoms then move, by 7.7 amu^½ Å in mass-weighted distance, and give 0.44 eV to phonons, so the emission peaks at 1.52 eV. Of that relaxation, 0.04 eV is the correction for the cell's size, mostly for the ions' polarisation beyond it. The motion and its forces are only those within the cell. By the forces that set off that motion, the phonons' mean energy is 15 meV, and so the Huang–Rhys factor is 30. That makes the band 0.19 eV wide at half its height in the cold, and 0.36 eV at 300 K. The two states' parabolas cross 1.3 eV up, which is the classical barrier to capture without light. Any error in HSE06's gap passes into these energies.", "At a charge of −3 at least one starting structure didn't settle, or rearranged the whole cell, and is left out. Where La has a partly filled d or f shell, its levels are less sure, since r²SCAN misplaces such a shell.", "At a charge of 0 the electron settles on La, whose empty 4f levels r²SCAN puts too low, so that charge's energy and levels aren't settled. Whether a charge more negative than 0 is stable isn't known, since that turns on an energy that this method can't give.", "These numbers aren't settled, and are only for information. With the Fermi level at the valence-band top, the formation energy came out at 2.98 eV at a charge of 0, 5.23 eV at −1, 8.07 eV at −2 and 10.53 eV at −3. A localised carrier's energy is from an orbital of the distorted cell without it, and moves with its band edge from r²SCAN to HSE06. Counted from the valence-band top, the runs put the level (+1/0) at 1.96 eV and the level (0/−1) at 2.25 eV.", "This defect has settled charges or levels only in r²SCAN+rVV10, so no other functional confirms them.", "Across a series of dopants on Zn's site in this crystal, r²SCAN+rVV10 and HSE06 agree on the trend of the levels that both give as values. Among 5 dopants, 13 pairs of those levels have the same charges and lie at least 5% of the gap apart in some functional, and both put 13 of these pairs in the same order. That leaves out any level that one of them doesn't settle, on which they may agree less. On whether a dopant can turn positive, negative, both or neither anywhere in the gap, they agree for 4 of the 5 whose stable charges both give. DD-RSH-CAM has too few of those levels to be compared."]}, "run_times": {"this_property": ["Our DFT code, r²SCAN single point, 2 runs (2 atoms): 4 s (6×6×6 k-mesh) and 5 s (9×9×9 k-mesh) on 4 vCPUs (AMD EPYC).", "Our DFT code, r²SCAN single point with band energies, 3 runs (2 atoms): from 3 s (6×6×6 k-mesh, bands at 9 k-points) to 4 s (6×6×6 k-mesh, bands at 45 k-points) on 4 vCPUs (AMD EPYC), summing to 10 s.", "Our DFT code, HSE06 single point with band energies (2 atoms, 6×6×6 k-mesh, bands at 3 k-points): 14 s on 16 vCPUs (AMD EPYC).", "Our DFT code, r²SCAN DFPT Γ-point phonons, permittivity and Born charges with their ground state (2 atoms, 7×7×7 k-mesh, further k-points of its own for the field's response): 13 s on 4 vCPUs (AMD EPYC).", "pydefect, finite-size charge corrections, 28 runs: 1 to 4 s each on 4 vCPUs, summing to 60 s.", "Its runs, timed or not, include those on the perfect crystal, and any on an element, but not those behind its hull of competing phases."]}}